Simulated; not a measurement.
{"formula": "BaPdP2", "space_group": "Cmcm", "property": "optical response and colour of a metal", "method": {"name": "r²SCAN", "program": "dft", "known_error": "In our tests on 21 metals, its reflectance near 633 nm missed the measured one by 4 percentage points in the median, but by 19 to 28 in copper, TiN and AuAl₂, and in an earlier test by 38 in VN."}, "notes": ["The spectrum is that of independent particles, without local fields or spin–orbit coupling. The free electrons' damping isn't calculated, but taken as 0.1 eV. The transitions between bands are smeared by 0.1 eV, and their lifetimes, which would smooth peaks and dips, are left out.", "A reflectance is a flat surface's at normal incidence, and the colour is that of its mirror reflection in daylight. They and ε are means over polarisations. The film is free-standing and has that mean ε, and the sunlight is AM1.5G. The sphere is far smaller than the wavelength, and a value for a range is a mean over photon energy. The dip is the lowest clear local minimum from 390 to 750 nm, and its place is only rough.", "The lowest plasmon is taken as the first energy at which ε₁ rises through zero with an ε₂ under 2, or under 5 if that zero is sharp. The strongest peak of energy loss can lie far higher. Over 8 eV ε₁ often grazes zero, so the plasmon can be many eV wide, and another zero could have counted. Its energy hasn't been tested against measurement."], "values": {"unscreened_plasma_energy_of_free_electrons_eV": 3.97, "least_unscreened_plasma_energy_over_polarisations_eV": 2.09, "polarisation_of_plasmon_and_onset": "along c", "lowest_plasmon_eV": 12.72, "interband_onset_eV": null, "reflectance_percent": {"450 nm": 32, "550 nm": 41, "633 nm": 52, "650 nm": 53}, "permittivity_at_633_nm": {"ε1": -1.4, "ε2": 7.8}, "dip_in_reflectance": {"wavelength_nm": 400, "reflectance_percent": 31}, "interband_ε2": {"0.5 eV": 56, "0.75 eV": 35, "1 eV": 21, "1.25 eV": 13, "1.5 eV": 9.9, "2 eV": 7.5, "3 eV": 7.0, "5 eV": 6.8}, "plasmonic_quality_−ε1/ε2_at_633_nm": 0.18, "colour_CIELAB": {"L*": 71, "a*": 6, "b*": 13, "C*": 14}, "sunlight_absorbed_by_an_opaque_piece_percent": 46, "daylight_through_a_10_nm_film_percent": 50, "width_of_hyperbolic_range_eV": 0.0, "absorption_of_a_small_sphere_in_water_um2_per_um3": {"400 to 700 nm": 25, "700 to 1350 nm": 6.9}, "mean_interband_ε2_from_800_to_2500_nm": 24}, "structure": {"cell": {"a": 4.63, "b": 16.819, "c": 4.368}, "sites": [["Ba", "4c", 0, 0.104, 0.25], ["Pd", "4c", 0, 0.3109, 0.25], ["P", "4c", 0, 0.4659, 0.25], ["P", "4c", 0, 0.7512, 0.25]], "relaxed_in": "r²SCAN", "starting_structure": "a calculated one from the Alexandria database"}, "ground_state": {"method": "r²SCAN", "program": "dft", "energy_above_hull_meV_per_atom": 118, "magnetic_order": "none"}, "notes_on_the_results": {"notes": ["The free electrons' plasma energy is 3.97 eV (4.1 along a, 2.1 along b and 5.1 along c). The plasmon is given for light polarised along c, where the crystal conducts best. That polarisation's ε₁ first rises through zero at 2.96 eV, but with an ε₂ of 6.8 that is too damped to count as a plasmon. The lowest zero that is sharp, or has little loss, is the plasmon at 12.72 eV.", "Up to 8 eV, the mean ε₂ of the transitions between bands has a local peak of 8.5 at 3.5 eV. For light polarised along c, the ε₂ of the transitions between bands is already over 1 at 0.3 eV, the lowest energy that is looked at, so no onset is given. A clear window, in which it stays under 1 just above the plasmon, is looked for only where the plasmon lies under 5 eV.", "At 633 nm, by axis, ε is −3.9 + 5.0i along a, 8.4 + 9.7i along b and −8.9 + 8.8i along c. Depending on the polarisation, it reflects 53% along a, 36% along b and 67% along c, a contrast of 31 points.", "Between 0.5 and 5 eV, a small sphere of it in water absorbs with its most prominent peak at 2.18 eV, where its cross-section for each volume is 29 μm² per μm³ and ε is −1.7 + 4.2i for the polarisation that absorbs most. By 5 eV that cross-section has risen further, to 51. The sphere's plasmon needs ε₁ near −3.5 and a small ε₂.", "From 0.74 eV to 2.96 eV, ε₁ is negative for one polarisation and positive for another, and that is the widest of several such stretches. But to count as hyperbolic it has to be larger in size than ε₂ in both, and no such range is 0.05 eV wide. Within that stretch it comes nearest at 1.88 eV, where ε is −4.6 + 5.3i along a, 8.3 + 9.2i along b and −10 + 10i along c.", "The remaining notes are on the crystal's structure and ground state.", "The crystal lies 118 meV per atom above another structure of this formula, one from our own calculations in space group Cmcm too but with its atoms arranged differently."]}, "run_times": {"this_property": ["r²SCAN single point with independent-particle optics (8 atoms, 384 k-points, 192-point k-mesh for the optics, 108 bands, k·p interpolation between the k-points): 78 s on 4 vCPUs (Intel Xeon)."]}}